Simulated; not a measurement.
{"formula": "PbSn(PO4)2", "space_group": "P2_1/c", "property": "infrared spectrum", "method": {"name": "r²SCAN, from the harmonic vibrations at Γ and the Born charges", "program": "dft", "known_error": "In our tests of r²SCAN on 200 measured infrared and Raman lines of 41 crystals, half of the frequencies were within 1.6% and nine in ten within 7%, soft ones worst, but no intensity was compared with a measurement."}, "notes": ["By symmetry, the optical modes are 36Ag + 36Bg, seen in Raman spectra alone; and 35Au + 34Bu, seen in infrared spectra alone.", "Only a few kinds of bond are examined in naming a mode's motion, so it may also stretch others.", "The lines are at their harmonic, transverse frequencies. Stability away from Γ wasn't calculated. Intensities are areas, averaged over directions and for a mole of the formula as it's written. A relative one has the largest as 100, and is null where symmetry forbids the line. Brackets give the direction of the field that is absorbed. Only the main shares of the kinetic energy are given.", "The values leave out spin–orbit coupling.", "The remaining notes are on the crystal's structure and ground state.", "The gap in r²SCAN is typically 20 to 30% too narrow, by our tests.", "With spin–orbit coupling a gap in r²SCAN is usually too narrow, so it needn't be nearer the real one than the gap without."], "caution": "Some of these results are doubtful; see the notes after them.", "values": {"infrared_active_lines": 69, "strongest_line_cm-1": 1019, "its_intensity_km_per_mol": 1538, "total_intensity_km_per_mol": 9841, "highest_polar_longitudinal_frequency_cm-1": 1198, "lines": [{"frequency_cm-1": 39, "symmetry": "Au (∥ b)", "relative_intensity": 1, "raman_active": false, "kinetic_energy": "Pb 93%"}, {"frequency_cm-1": 40, "symmetry": "Ag", "relative_intensity": null, "raman_active": true, "kinetic_energy": "Pb 96%"}, {"frequency_cm-1": 44, "symmetry": "Bg", "relative_intensity": null, "raman_active": true, "kinetic_energy": "Pb 98%"}, {"frequency_cm-1": 52, "symmetry": "Bu (⊥ b)", "relative_intensity": 3, "raman_active": false, "kinetic_energy": "Pb 74%"}, {"frequency_cm-1": 59, "symmetry": "Au (∥ b)", "relative_intensity": 0, "raman_active": false, "kinetic_energy": "Pb 78%"}, {"frequency_cm-1": 59, "symmetry": "Ag", "relative_intensity": null, "raman_active": true, "kinetic_energy": "Pb 73%"}, {"frequency_cm-1": 68, "symmetry": "Bg", "relative_intensity": null, "raman_active": true, "kinetic_energy": "Pb 85%"}, {"frequency_cm-1": 69, "symmetry": "Au (∥ b)", "relative_intensity": 0, "raman_active": false, "kinetic_energy": "O 37%, Sn 34%"}, {"frequency_cm-1": 73, "symmetry": "Bu (⊥ b)", "relative_intensity": 2, "raman_active": false, "kinetic_energy": "Pb 77%"}, {"frequency_cm-1": 76, "symmetry": "Ag", "relative_intensity": null, "raman_active": true, "kinetic_energy": "Pb 85%"}, {"frequency_cm-1": 79, "symmetry": "Ag", "relative_intensity": null, "raman_active": true, "kinetic_energy": "Sn 44%, O 40%"}, {"frequency_cm-1": 80, "symmetry": "Bg", "relative_intensity": null, "raman_active": true, "kinetic_energy": "Pb 85%"}, {"frequency_cm-1": 81, "symmetry": "Au (∥ b)", "relative_intensity": 4, "raman_active": false, "kinetic_energy": "Pb 49%, O 23%, Sn 19%"}, {"frequency_cm-1": 90, "symmetry": "Ag", "relative_intensity": null, "raman_active": true, "kinetic_energy": "Sn 41%, O 33%"}, {"frequency_cm-1": 94, "symmetry": "Bg", "relative_intensity": null, "raman_active": true, "kinetic_energy": "Sn 45%, O 38%"}, {"frequency_cm-1": 98, "symmetry": "Bu (⊥ b)", "relative_intensity": 3, "raman_active": false, "kinetic_energy": "Pb 39%, O 28%, Sn 25%"}, {"frequency_cm-1": 104, "symmetry": "Bu (⊥ b)", "relative_intensity": 0, "raman_active": false, "kinetic_energy": "O 41%, Sn 31%, Pb 17%"}, {"frequency_cm-1": 107, "symmetry": "Ag", "relative_intensity": null, "raman_active": true, "kinetic_energy": "O 67%"}, {"frequency_cm-1": 121, "symmetry": "Bg", "relative_intensity": null, "raman_active": true, "kinetic_energy": "Sn 39%, O 37%"}, {"frequency_cm-1": 129, "symmetry": "Au (∥ b)", "relative_intensity": 0, "raman_active": false, "kinetic_energy": "O 51%, Sn 23%", "motion": "shifts PO₄ groups"}, {"frequency_cm-1": 129, "symmetry": "Bg", "relative_intensity": null, "raman_active": true, "kinetic_energy": "O 59%, Sn 37%"}, {"frequency_cm-1": 131, "symmetry": "Bu (⊥ b)", "relative_intensity": 0, "raman_active": false, "kinetic_energy": "O 87%", "motion": "turns PO₄ groups"}, {"frequency_cm-1": 136, "symmetry": "Ag", "relative_intensity": null, "raman_active": true, "kinetic_energy": "O 87%", "motion": "turns PO₄ groups"}, {"frequency_cm-1": 140, "symmetry": "Bu (⊥ b)", "relative_intensity": 0, "raman_active": false, "kinetic_energy": "O 80%"}, {"frequency_cm-1": 152, "symmetry": "Au (∥ b)", "relative_intensity": 2, "raman_active": false, "kinetic_energy": "O 89%", "motion": "turns PO₄ groups"}, {"frequency_cm-1": 154, "symmetry": "Bg", "relative_intensity": null, "raman_active": true, "kinetic_energy": "O 67%, P 20%", "motion": "shifts PO₄ groups"}, {"frequency_cm-1": 155, "symmetry": "Ag", "relative_intensity": null, "raman_active": true, "kinetic_energy": "O 66%, Sn 23%"}, {"frequency_cm-1": 161, "symmetry": "Bg", "relative_intensity": null, "raman_active": true, "kinetic_energy": "O 81%"}, {"frequency_cm-1": 164, "symmetry": "Au (∥ b)", "relative_intensity": 1, "raman_active": false, "kinetic_energy": "O 76%"}, {"frequency_cm-1": 164, "symmetry": "Bu (⊥ b)", "relative_intensity": 1, "raman_active": false, "kinetic_energy": "O 81%", "motion": "turns PO₄ groups"}, {"frequency_cm-1": 168, "symmetry": "Ag", "relative_intensity": null, "raman_active": true, "kinetic_energy": "O 78%"}, {"frequency_cm-1": 174, "symmetry": "Ag", "relative_intensity": null, "raman_active": true, "kinetic_energy": "O 74%", "motion": "turns PO₄ groups"}, {"frequency_cm-1": 175, "symmetry": "Au (∥ b)", "relative_intensity": 0, "raman_active": false, "kinetic_energy": "O 78%, P 17%"}, {"frequency_cm-1": 176, "symmetry": "Bg", "relative_intensity": null, "raman_active": true, "kinetic_energy": "O 86%", "motion": "turns PO₄ groups"}, {"frequency_cm-1": 188, "symmetry": "Au (∥ b)", "relative_intensity": 0, "raman_active": false, "kinetic_energy": "O 81%", "motion": "turns PO₄ groups"}, {"frequency_cm-1": 191, "symmetry": "Bu (⊥ b)", "relative_intensity": 3, "raman_active": false, "kinetic_energy": "O 75%, P 17%"}, {"frequency_cm-1": 191, "symmetry": "Bg", "relative_intensity": null, "raman_active": true, "kinetic_energy": "O 51%, Sn 35%"}, {"frequency_cm-1": 202, "symmetry": "Bu (⊥ b)", "relative_intensity": 2, "raman_active": false, "kinetic_energy": "O 78%, P 18%", "motion": "shifts PO₄ groups"}, {"frequency_cm-1": 206, "symmetry": "Au (∥ b)", "relative_intensity": 0, "raman_active": false, "kinetic_energy": "O 66%, Sn 24%"}, {"frequency_cm-1": 206, "symmetry": "Ag", "relative_intensity": null, "raman_active": true, "kinetic_energy": "O 78%, P 19%", "motion": "shifts PO₄ groups"}, {"frequency_cm-1": 207, "symmetry": "Bg", "relative_intensity": null, "raman_active": true, "kinetic_energy": "O 78%"}, {"frequency_cm-1": 208, "symmetry": "Bu (⊥ b)", "relative_intensity": 10, "raman_active": false, "kinetic_energy": "O 82%", "motion": "turns PO₄ groups"}, {"frequency_cm-1": 212, "symmetry": "Ag", "relative_intensity": null, "raman_active": true, "kinetic_energy": "O 67%, Sn 16%"}, {"frequency_cm-1": 221, "symmetry": "Bg", "relative_intensity": null, "raman_active": true, "kinetic_energy": "O 85%", "motion": "turns PO₄ groups"}, {"frequency_cm-1": 221, "symmetry": "Ag", "relative_intensity": null, "raman_active": true, "kinetic_energy": "O 72%, P 20%", "motion": "shifts PO₄ groups"}, {"frequency_cm-1": 229, "symmetry": "Au (∥ b)", "relative_intensity": 0, "raman_active": false, "kinetic_energy": "O 58%, Sn 29%"}, {"frequency_cm-1": 231, "symmetry": "Bg", "relative_intensity": null, "raman_active": true, "kinetic_energy": "O 70%, P 18%", "motion": "shifts PO₄ groups"}, {"frequency_cm-1": 234, "symmetry": "Au (∥ b)", "relative_intensity": 9, "raman_active": false, "kinetic_energy": "O 67%, P 16%"}, {"frequency_cm-1": 237, "symmetry": "Bu (⊥ b)", "relative_intensity": 7, "raman_active": false, "kinetic_energy": "O 74%"}, {"frequency_cm-1": 245, "symmetry": "Bu (⊥ b)", "relative_intensity": 1, "raman_active": false, "kinetic_energy": "O 85%", "motion": "turns PO₄ groups"}, {"frequency_cm-1": 249, "symmetry": "Au (∥ b)", "relative_intensity": 2, "raman_active": false, "kinetic_energy": "O 91%", "motion": "turns PO₄ groups"}, {"frequency_cm-1": 253, "symmetry": "Ag", "relative_intensity": null, "raman_active": true, "kinetic_energy": "O 73%, Sn 22%"}, {"frequency_cm-1": 254, "symmetry": "Bg", "relative_intensity": null, "raman_active": true, "kinetic_energy": "O 69%, Sn 19%"}, {"frequency_cm-1": 260, "symmetry": "Ag", "relative_intensity": null, "raman_active": true, "kinetic_energy": "O 67%, Sn 23%"}, {"frequency_cm-1": 263, "symmetry": "Bu (⊥ b)", "relative_intensity": 29, "raman_active": false, "kinetic_energy": "O 51%, Sn 39%"}, {"frequency_cm-1": 264, "symmetry": "Bg", "relative_intensity": null, "raman_active": true, "kinetic_energy": "O 75%, P 17%"}, {"frequency_cm-1": 273, "symmetry": "Au (∥ b)", "relative_intensity": 0, "raman_active": false, "kinetic_energy": "O 75%, Sn 16%"}, {"frequency_cm-1": 278, "symmetry": "Ag", "relative_intensity": null, "raman_active": true, "kinetic_energy": "O 68%, Sn 18%"}, {"frequency_cm-1": 287, "symmetry": "Au (∥ b)", "relative_intensity": 8, "raman_active": false, "kinetic_energy": "O 65%, Sn 19%, P 15%"}, {"frequency_cm-1": 294, "symmetry": "Bg", "relative_intensity": null, "raman_active": true, "kinetic_energy": "O 67%, Sn 22%"}, {"frequency_cm-1": 305, "symmetry": "Bu (⊥ b)", "relative_intensity": 5, "raman_active": false, "kinetic_energy": "O 65%, Sn 19%, P 15%"}, {"frequency_cm-1": 322, "symmetry": "Bu (⊥ b)", "relative_intensity": 0, "raman_active": false, "kinetic_energy": "O 77%"}, {"frequency_cm-1": 342, "symmetry": "Ag", "relative_intensity": null, "raman_active": true, "kinetic_energy": "O 78%"}, {"frequency_cm-1": 355, "symmetry": "Au (∥ b)", "relative_intensity": 6, "raman_active": false, "kinetic_energy": "O 81%"}, {"frequency_cm-1": 360, "symmetry": "Bg", "relative_intensity": null, "raman_active": true, "kinetic_energy": "O 83%, P 16%"}, {"frequency_cm-1": 370, "symmetry": "Au (∥ b)", "relative_intensity": 2, "raman_active": false, "kinetic_energy": "O 67%, Sn 23%"}, {"frequency_cm-1": 380, "symmetry": "Bu (⊥ b)", "relative_intensity": 10, "raman_active": false, "kinetic_energy": "O 73%, Sn 19%"}, {"frequency_cm-1": 383, "symmetry": "Ag", "relative_intensity": null, "raman_active": true, "kinetic_energy": "O 71%, Sn 18%"}, {"frequency_cm-1": 388, "symmetry": "Bg", "relative_intensity": null, "raman_active": true, "kinetic_energy": "O 73%, Sn 16%"}, {"frequency_cm-1": 389, "symmetry": "Au (∥ b)", "relative_intensity": 2, "raman_active": false, "kinetic_energy": "O 94%", "motion": "bends PO₄ groups"}, {"frequency_cm-1": 395, "symmetry": "Bu (⊥ b)", "relative_intensity": 1, "raman_active": false, "kinetic_energy": "O 93%", "motion": "bends PO₄ groups"}, {"frequency_cm-1": 405, "symmetry": "Ag", "relative_intensity": null, "raman_active": true, "kinetic_energy": "O 94%", "motion": "bends PO₄ groups"}, {"frequency_cm-1": 407, "symmetry": "Bg", "relative_intensity": null, "raman_active": true, "kinetic_energy": "O 95%", "motion": "bends PO₄ groups"}, {"frequency_cm-1": 424, "symmetry": "Au (∥ b)", "relative_intensity": 3, "raman_active": false, "kinetic_energy": "O 91%", "motion": "bends PO₄ groups"}, {"frequency_cm-1": 432, "symmetry": "Bu (⊥ b)", "relative_intensity": 2, "raman_active": false, "kinetic_energy": "O 89%", "motion": "bends PO₄ groups"}, {"frequency_cm-1": 432, "symmetry": "Bg", "relative_intensity": null, "raman_active": true, "kinetic_energy": "O 82%", "motion": "bends PO₄ groups"}, {"frequency_cm-1": 435, "symmetry": "Ag", "relative_intensity": null, "raman_active": true, "kinetic_energy": "O 94%", "motion": "bends PO₄ groups"}, {"frequency_cm-1": 448, "symmetry": "Au (∥ b)", "relative_intensity": 0, "raman_active": false, "kinetic_energy": "O 93%", "motion": "bends PO₄ groups"}, {"frequency_cm-1": 449, "symmetry": "Bu (⊥ b)", "relative_intensity": 8, "raman_active": false, "kinetic_energy": "O 95%", "motion": "bends PO₄ groups"}, {"frequency_cm-1": 449, "symmetry": "Ag", "relative_intensity": null, "raman_active": true, "kinetic_energy": "O 94%", "motion": "bends PO₄ groups"}, {"frequency_cm-1": 450, "symmetry": "Au (∥ b)", "relative_intensity": 0, "raman_active": false, "kinetic_energy": "O 97%", "motion": "bends PO₄ groups"}, {"frequency_cm-1": 450, "symmetry": "Bg", "relative_intensity": null, "raman_active": true, "kinetic_energy": "O 96%", "motion": "bends PO₄ groups"}, {"frequency_cm-1": 454, "symmetry": "Bg", "relative_intensity": null, "raman_active": true, "kinetic_energy": "O 95%", "motion": "bends PO₄ groups"}, {"frequency_cm-1": 461, "symmetry": "Ag", "relative_intensity": null, "raman_active": true, "kinetic_energy": "O 94%", "motion": "bends PO₄ groups"}, {"frequency_cm-1": 463, "symmetry": "Bu (⊥ b)", "relative_intensity": 2, "raman_active": false, "kinetic_energy": "O 96%", "motion": "bends PO₄ groups"}, {"frequency_cm-1": 511, "symmetry": "Bu (⊥ b)", "relative_intensity": 8, "raman_active": false, "kinetic_energy": "O 67%, P 32%", "motion": "bends PO₄ groups"}, {"frequency_cm-1": 517, "symmetry": "Au (∥ b)", "relative_intensity": 0, "raman_active": false, "kinetic_energy": "O 71%, P 29%", "motion": "bends PO₄ groups"}, {"frequency_cm-1": 523, "symmetry": "Ag", "relative_intensity": null, "raman_active": true, "kinetic_energy": "O 68%, P 30%", "motion": "bends PO₄ groups"}, {"frequency_cm-1": 531, "symmetry": "Bg", "relative_intensity": null, "raman_active": true, "kinetic_energy": "O 77%, P 23%", "motion": "bends PO₄ groups"}, {"frequency_cm-1": 533, "symmetry": "Bu (⊥ b)", "relative_intensity": 0, "raman_active": false, "kinetic_energy": "O 66%, P 32%", "motion": "bends PO₄ groups"}, {"frequency_cm-1": 535, "symmetry": "Ag", "relative_intensity": null, "raman_active": true, "kinetic_energy": "O 72%, P 27%", "motion": "bends PO₄ groups"}, {"frequency_cm-1": 539, "symmetry": "Bg", "relative_intensity": null, "raman_active": true, "kinetic_energy": "O 63%, P 36%", "motion": "bends PO₄ groups"}, {"frequency_cm-1": 542, "symmetry": "Au (∥ b)", "relative_intensity": 1, "raman_active": false, "kinetic_energy": "O 64%, P 34%", "motion": "bends PO₄ groups"}, {"frequency_cm-1": 562, "symmetry": "Ag", "relative_intensity": null, "raman_active": true, "kinetic_energy": "O 67%, P 31%", "motion": "bends PO₄ groups"}, {"frequency_cm-1": 562, "symmetry": "Bu (⊥ b)", "relative_intensity": 4, "raman_active": false, "kinetic_energy": "O 68%, P 31%", "motion": "bends PO₄ groups"}, {"frequency_cm-1": 564, "symmetry": "Bg", "relative_intensity": null, "raman_active": true, "kinetic_energy": "O 70%, P 29%", "motion": "bends PO₄ groups"}, {"frequency_cm-1": 565, "symmetry": "Au (∥ b)", "relative_intensity": 0, "raman_active": false, "kinetic_energy": "O 70%, P 28%", "motion": "bends PO₄ groups"}, {"frequency_cm-1": 598, "symmetry": "Au (∥ b)", "relative_intensity": 0, "raman_active": false, "kinetic_energy": "O 68%, P 31%", "motion": "bends PO₄ groups"}, {"frequency_cm-1": 601, "symmetry": "Bu (⊥ b)", "relative_intensity": 10, "raman_active": false, "kinetic_energy": "O 66%, P 31%", "motion": "bends PO₄ groups"}, {"frequency_cm-1": 605, "symmetry": "Ag", "relative_intensity": null, "raman_active": true, "kinetic_energy": "O 69%, P 28%", "motion": "bends PO₄ groups"}, {"frequency_cm-1": 606, "symmetry": "Bg", "relative_intensity": null, "raman_active": true, "kinetic_energy": "O 68%, P 28%", "motion": "bends PO₄ groups"}, {"frequency_cm-1": 621, "symmetry": "Ag", "relative_intensity": null, "raman_active": true, "kinetic_energy": "O 71%, P 27%", "motion": "bends PO₄ groups"}, {"frequency_cm-1": 625, "symmetry": "Au (∥ b)", "relative_intensity": 25, "raman_active": false, "kinetic_energy": "O 66%, P 30%", "motion": "bends PO₄ groups"}, {"frequency_cm-1": 626, "symmetry": "Bu (⊥ b)", "relative_intensity": 4, "raman_active": false, "kinetic_energy": "O 73%, P 26%", "motion": "bends PO₄ groups"}, {"frequency_cm-1": 629, "symmetry": "Bg", "relative_intensity": null, "raman_active": true, "kinetic_energy": "O 73%, P 26%", "motion": "bends PO₄ groups"}, {"frequency_cm-1": 636, "symmetry": "Ag", "relative_intensity": null, "raman_active": true, "kinetic_energy": "O 70%, P 27%", "motion": "bends PO₄ groups"}, {"frequency_cm-1": 646, "symmetry": "Au (∥ b)", "relative_intensity": 0, "raman_active": false, "kinetic_energy": "O 76%, P 22%", "motion": "bends PO₄ groups"}, {"frequency_cm-1": 648, "symmetry": "Bu (⊥ b)", "relative_intensity": 0, "raman_active": false, "kinetic_energy": "O 74%, P 23%", "motion": "bends PO₄ groups"}, {"frequency_cm-1": 653, "symmetry": "Bg", "relative_intensity": null, "raman_active": true, "kinetic_energy": "O 77%, P 19%", "motion": "bends PO₄ groups"}, {"frequency_cm-1": 935, "symmetry": "Ag", "relative_intensity": null, "raman_active": true, "kinetic_energy": "O 61%, P 39%", "motion": "stretches P–O antisymmetrically"}, {"frequency_cm-1": 938, "symmetry": "Bu (⊥ b)", "relative_intensity": 58, "raman_active": false, "kinetic_energy": "O 62%, P 38%", "motion": "stretches P–O antisymmetrically"}, {"frequency_cm-1": 965, "symmetry": "Bg", "relative_intensity": null, "raman_active": true, "kinetic_energy": "O 71%, P 29%", "motion": "stretches P–O antisymmetrically"}, {"frequency_cm-1": 965, "symmetry": "Au (∥ b)", "relative_intensity": 0, "raman_active": false, "kinetic_energy": "O 72%, P 28%", "motion": "stretches P–O antisymmetrically"}, {"frequency_cm-1": 978, "symmetry": "Ag", "relative_intensity": null, "raman_active": true, "kinetic_energy": "O 65%, P 35%", "motion": "stretches P–O antisymmetrically"}, {"frequency_cm-1": 980, "symmetry": "Bu (⊥ b)", "relative_intensity": 25, "raman_active": false, "kinetic_energy": "O 65%, P 35%", "motion": "stretches P–O antisymmetrically"}, {"frequency_cm-1": 987, "symmetry": "Bg", "relative_intensity": null, "raman_active": true, "kinetic_energy": "O 83%, P 17%", "motion": "stretches P–O"}, {"frequency_cm-1": 988, "symmetry": "Au (∥ b)", "relative_intensity": 4, "raman_active": false, "kinetic_energy": "O 87%", "motion": "stretches P–O"}, {"frequency_cm-1": 989, "symmetry": "Ag", "relative_intensity": null, "raman_active": true, "kinetic_energy": "O 84%, P 16%", "motion": "stretches P–O"}, {"frequency_cm-1": 990, "symmetry": "Bg", "relative_intensity": null, "raman_active": true, "kinetic_energy": "O 81%, P 19%", "motion": "stretches P–O"}, {"frequency_cm-1": 992, "symmetry": "Bu (⊥ b)", "relative_intensity": 33, "raman_active": false, "kinetic_energy": "O 87%", "motion": "stretches P–O"}, {"frequency_cm-1": 995, "symmetry": "Au (∥ b)", "relative_intensity": 0, "raman_active": false, "kinetic_energy": "O 87%", "motion": "stretches P–O"}, {"frequency_cm-1": 1000, "symmetry": "Ag", "relative_intensity": null, "raman_active": true, "kinetic_energy": "O 86%", "motion": "stretches P–O"}, {"frequency_cm-1": 1002, "symmetry": "Au (∥ b)", "relative_intensity": 40, "raman_active": false, "kinetic_energy": "O 68%, P 32%", "motion": "stretches P–O antisymmetrically"}, {"frequency_cm-1": 1004, "symmetry": "Bu (⊥ b)", "relative_intensity": 0, "raman_active": false, "kinetic_energy": "O 95%", "motion": "stretches P–O"}, {"frequency_cm-1": 1016, "symmetry": "Bg", "relative_intensity": null, "raman_active": true, "kinetic_energy": "O 75%, P 25%", "motion": "stretches P–O"}, {"frequency_cm-1": 1017, "symmetry": "Ag", "relative_intensity": null, "raman_active": true, "kinetic_energy": "O 80%, P 20%", "motion": "stretches P–O"}, {"frequency_cm-1": 1019, "symmetry": "Au (∥ b)", "relative_intensity": 2, "raman_active": false, "kinetic_energy": "O 60%, P 40%", "motion": "stretches P–O antisymmetrically"}, {"frequency_cm-1": 1019, "symmetry": "Bu (⊥ b)", "relative_intensity": 100, "raman_active": false, "kinetic_energy": "O 59%, P 41%", "motion": "stretches P–O antisymmetrically"}, {"frequency_cm-1": 1021, "symmetry": "Bg", "relative_intensity": null, "raman_active": true, "kinetic_energy": "O 67%, P 33%", "motion": "stretches P–O antisymmetrically"}, {"frequency_cm-1": 1029, "symmetry": "Bu (⊥ b)", "relative_intensity": 89, "raman_active": false, "kinetic_energy": "O 74%, P 25%", "motion": "stretches P–O antisymmetrically"}, {"frequency_cm-1": 1042, "symmetry": "Au (∥ b)", "relative_intensity": 15, "raman_active": false, "kinetic_energy": "O 71%, P 29%", "motion": "stretches P–O antisymmetrically"}, {"frequency_cm-1": 1049, "symmetry": "Ag", "relative_intensity": null, "raman_active": true, "kinetic_energy": "O 64%, P 36%", "motion": "stretches P–O antisymmetrically"}, {"frequency_cm-1": 1063, "symmetry": "Bg", "relative_intensity": null, "raman_active": true, "kinetic_energy": "O 67%, P 33%", "motion": "stretches P–O antisymmetrically"}, {"frequency_cm-1": 1085, "symmetry": "Ag", "relative_intensity": null, "raman_active": true, "kinetic_energy": "O 65%, P 35%", "motion": "stretches P–O antisymmetrically"}, {"frequency_cm-1": 1119, "symmetry": "Bu (⊥ b)", "relative_intensity": 5, "raman_active": false, "kinetic_energy": "O 61%, P 39%", "motion": "stretches P–O antisymmetrically"}, {"frequency_cm-1": 1127, "symmetry": "Bg", "relative_intensity": null, "raman_active": true, "kinetic_energy": "O 62%, P 38%", "motion": "stretches P–O antisymmetrically"}, {"frequency_cm-1": 1128, "symmetry": "Au (∥ b)", "relative_intensity": 66, "raman_active": false, "kinetic_energy": "O 63%, P 37%", "motion": "stretches P–O antisymmetrically"}, {"frequency_cm-1": 1156, "symmetry": "Ag", "relative_intensity": null, "raman_active": true, "kinetic_energy": "O 60%, P 40%", "motion": "stretches P–O antisymmetrically"}, {"frequency_cm-1": 1158, "symmetry": "Au (∥ b)", "relative_intensity": 0, "raman_active": false, "kinetic_energy": "O 62%, P 38%", "motion": "stretches P–O antisymmetrically"}, {"frequency_cm-1": 1175, "symmetry": "Bu (⊥ b)", "relative_intensity": 13, "raman_active": false, "kinetic_energy": "O 62%, P 37%", "motion": "stretches P–O antisymmetrically"}, {"frequency_cm-1": 1182, "symmetry": "Bg", "relative_intensity": null, "raman_active": true, "kinetic_energy": "O 60%, P 40%", "motion": "stretches P–O antisymmetrically"}]}, "structure": {"cell": {"a": 4.856, "b": 14.801, "c": 9.897, "beta": 116.52}, "sites": [["Pb", "4e", 0.1218, 0.0988, 0.4081], ["Sn", "4e", 0.1857, 0.1418, 0.9506], ["P", "4e", 0.1744, 0.7367, 0.8894], ["P", "4e", 0.4485, 0.5239, 0.7038], ["O", "4e", 0.021, 0.6787, 0.4173], ["O", "4e", 0.0681, 0.7336, 0.716], ["O", "4e", 0.1044, 0.5388, 0.662], ["O", "4e", 0.1081, 0.6502, 0.949], ["O", "4e", 0.3695, 0.0046, 0.627], ["O", "4e", 0.4316, 0.1091, 0.8387], ["O", "4e", 0.4698, 0.2486, 0.5365], ["O", "4e", 0.4798, 0.0617, 0.1227]], "relaxed_in": "r²SCAN", "starting_structure": "a calculated one from the Materials Project"}, "ground_state": {"method": "r²SCAN", "program": "dft", "energy_above_hull_meV_per_atom": 0, "magnetic_order": "none"}, "notes_on_the_results": {"notes": ["The second strongest line, at 1029 cm⁻¹, is 89% as strong as the strongest, so a small error could make them change places.", "The Born charges, as means over directions and each element's atoms, are 3.22 for Pb, 4.44 for Sn, 3.81 for P and −1.91 for O. A line's dipole needn't follow from the mean Born charges, since their principal values run from −3.30 to −1.03 for O.", "The remaining notes are on the crystal's structure and ground state.", "The ground state's band edges weren't searched for again with spin–orbit coupling, so its gap with that may be too wide."]}, "run_times": {"this_property": ["r²SCAN DFPT Γ-point phonons, permittivity and Born charges with their ground state (48 atoms, 16 k-points, further k-points of its own for the field's response): 3.7 min on 16 vCPUs (Intel Xeon)."]}}